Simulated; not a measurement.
{"formula": "Zr2Pd3Cu", "space_group": "P4mm", "property": "surface energy and work function", "of": {"face": "(0 0 1)", "terminations": ["Pd, with Zr at 1.30 Å beneath it as cut", "Pd, with Zr at 1.37 Å beneath it as cut"]}, "method": {"name": "r²SCAN on a slab", "program": "dft", "known_error": "In our r²SCAN tests, work functions were 0.2 eV too low on average and up to 0.7 (37 faces of 16 crystals), and five elements' mean surface energies within 21% of measurement; compounds' are untested."}, "notes": ["The surface stress is rough: in our test on one face of a metal, it went from 0.8 to 1.9 N/m with the mesh and the thickness.", "The slab's two sides differ, so its energy and stress are their means, and any pair of numbers is in the order of the terminations.", "The slab is bare and stoichiometric. A learned potential (PET-OMat) chose its cut and starting positions, from which r²SCAN relaxed it, with its middle held. A reconstruction may have been missed, and no other thickness was tried."], "values": {"mean_surface_energy_J_per_m2": 1.81, "work_function_eV": [4.81, 4.6], "mean_tensile_surface_stress_averaged_over_directions_N_per_m": 1.9, "outer_atoms_move_out_from_slab_middle_A": [{"Pd": -0.03}, {"Pd": -0.01}]}, "structure": {"cell": {"a": 3.435, "c": 8.52}, "sites": [["Zr", "1a", 0, 0, 0], ["Zr", "1b", 0.5, 0.5, 0.4996], ["Pd", "1a", 0, 0, 0.3227], ["Pd", "1a", 0, 0, 0.6605], ["Pd", "1b", 0.5, 0.5, 0.8474], ["Cu", "1b", 0.5, 0.5, 0.17]], "relaxed_in": "r²SCAN", "starting_structure": "a calculated one from the Open Quantum Materials Database", "slab": {"atoms": 12, "thickness_A": 17.0, "surface_cell": {"a": 3.43, "b": 3.43, "gamma": 90.0}}}, "ground_state": {"method": "r²SCAN", "program": "dft", "energy_above_hull_meV_per_atom": 0, "magnetic_order": "none"}, "notes_on_the_results": {"notes": ["The cut breaks 33.9 Pd–Pd (2.90 Å) and 17.0 Zr–Pd (2.89 to 2.96 Å) bonds per nm², for the two new faces together."]}, "run_times": {"this_property": ["The learned potential PET-OMat, first guess at the structure, which DFT may not use (6 atoms): 8 s on 4 vCPUs (Intel Xeon).", "The learned potential PET-OMat, screening and relaxations of candidate slabs, 3 runs (at most 112 atoms): from 21 s (1 face) to 2.3 min (14 faces) on 16 vCPUs, summing to 3.6 min.", "r²SCAN relaxation in a fixed cell (30 atoms, 40 k-points, cell with vacuum, 4 steps): 64 s on 16 vCPUs (AMD EPYC).", "r²SCAN single point (30 atoms, 84 k-points, cell with vacuum): 72 s on 16 vCPUs (AMD EPYC).", "r²SCAN single point, 2 runs (6 atoms): 83 s (2,268 k-points) and 87 s (2,048 k-points) on 4 vCPUs.", "r²SCAN relaxation in a fixed cell, 3 runs (cell with vacuum): from 14 s (12 atoms, 121 k-points, 4 steps) to 3.2 min (60 atoms, 33 k-points, 5 steps) on 16 vCPUs (Intel Xeon), summing to 5.9 min.", "r²SCAN single point, 2 runs: 91 s (12 atoms, 256 k-points, cell with vacuum) and 1.8 min (6 atoms, 2,128 k-points) on 4 vCPUs (Intel Xeon).", "r²SCAN single point, 3 runs: from 73 s (12 atoms, 1,216 k-points) to 5.9 min (60 atoms, 64 k-points, cell with vacuum) on 16 vCPUs (Intel Xeon), summing to 9.4 min.", "Together these used 6.1 vCPU-hours.", "These runs were for 4 cuts of its faces together."]}}